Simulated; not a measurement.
{"subject": "Segregation of Ag to the coincidence interface of Ru(0001) with O-terminated α-quartz SiO2(0001)", "series": ["Guests at the coincidence interface of Ru(0001) with O-terminated α-quartz SiO2(0001), in which the guest changes", "Ag at the interfaces of Ru (hcp), in which the other material or the faces that meet changes"], "method": "Plane-wave PAW r²SCAN, at a cutoff of 540 eV, with no spin–orbit coupling, zero-point energy or entropy. The periodic cell has 159 sites and one guest for every 0.82 nm² of the interface, 9.8 Å from its images. Its size is fixed, and its second interface, whose atoms are held, is 14.3 Å away across the Ru. The learned potential PET-MAD proposed forms at the interface from 41 starts. r²SCAN relaxed 7 of those forms, mostly the likeliest to be lowest. The perfect crystal, in a cell of 96 sites, was searched likewise. The starts had the guest both on sites and in holes, and an atom that it replaces goes to the perfect crystal. A guest beside a vacancy wasn't tried, and a large one may lie lower there. Nor was it tried on the sites of the SiO2 or inside that, where it may lie lower. Relaxations ran to 0.015 eV/Å, looser than the program's default, on 6 k-points with a Gaussian smearing of 0.25 eV. Each energy is a single point on 31 k-points, at a smearing of 0.15 eV, with a search for lower electronic states, extrapolated to no smearing. In those the program solves a few k-points and interpolates to the rest, which isn't its default, and the search's trials take a coarser mesh. The other cells' meshes are about as dense. The other methods are such single points on r²SCAN's lowest structures, scaled to their own volume of Ru: PBEsol (510 eV, lengths × 0.9954) and RPBE (510 eV, lengths × 1.0116). Neighbours are an element's atoms up to 1.25 times as far as its nearest. A segregation energy is a form's energy less that of the guest's lowest form in the perfect crystal, so a negative one means that the interface binds it. Whether the guest would dissolve or precipitate isn't tested.", "known_errors": "In our tests on 6 cases at interfaces, twice the area moved the lowest segregation energy by 0.04 eV on average (8% of the mean size, and at most 0.11 eV), and the change in the work of separation by 0.07 eV on average (8% of the mean size, and at most 0.18 eV). Harder searches on other potentials found a form over 0.05 eV lower, in the bulk or at the interface, in none of 20 random cases, and on the faces in 4 of 20. None of those tests had a compound wire or SiO2. ", "lab_check": "Too few measurements could be compared to pass or fail our segregation energies at interfaces. Against the only one, a loosely measured enthalpy at Al's interface with Al₂O₃, r²SCAN bound the guest too weakly, by 57% of the measured size.", "clean_interface": {"method": "r²SCAN", "surface_cells_of_wire_and_partner": [13, 4], "angle_between_their_shortest_lattice_vectors_deg": 13.9, "wire_strain_percent": 0, "partner_principal_strains_percent": [-0.9, -0.9], "wire_thickness_A": 14.3, "partner_thickness_A": 11.2, "wire_atoms_in_a_full_layer": 13, "wire_atoms_added_at_the_interface": 0, "wires_outer_layers": [{"atoms": 13, "spacing_from_the_partners_first_layer_A": 1.63}], "pairs_across_the_interface": {"Ru-O": {"shortest_A": 1.97, "within_2.54_A": {"pairs_per_nm2": 19.4, "mean_A": 2.16}}, "Ru-Si": {"shortest_A": 2.73, "within_3.08_A": {"pairs_per_nm2": 4.9, "mean_A": 2.97}}}, "work_of_parting_one_layer_within_the_wire_J_m2": 5.56, "bonds_that_the_partners_bare_face_formed_A": {"O-O": [1.61, 1.61, 1.61, 1.61]}, "found_by": "learned potentials' searches over translations and the number of the wire's atoms, with the lowest forms relaxed in r²SCAN. The orientation and termination were chosen, and the interface was kept sharp."}, "in_the_perfect_crystal": [{"form": "in place of Ru", "r²SCAN": {"site_without_the_guest": {"neighbours": "12 Ru at a mean 2.67 Å", "Voronoi_volume_A3": 13.5}, "guest_to_neighbours_A": {"Ru": [2.69, 2.69, 2.69, 2.69, 2.7, 2.7, 2.74, 2.74, 2.74, 2.74, 2.74, 2.74]}, "guest_Voronoi_volume_A3": 14.2, "largest_move_of_the_host_A": 0.06, "guest_Bader_charge_e": -0.11}}], "at_the_interface": [{"form": "in place of Ru, 0.9 Å from the plane (the roomiest site)", "such_places_per_nm2": 1.21, "r²SCAN": {"site_without_the_guest": {"neighbours": "9 Ru at a mean 2.65 Å and 3 O at a mean 2.99 Å", "Voronoi_volume_A3": 15.0}, "guest_off_that_site_A": 0.47, "guest_to_neighbours_A": {"O": [2.62, 2.8, 2.97, 2.98], "Ru": [2.75, 2.75, 2.76, 2.78, 2.81, 2.81, 2.86, 2.96, 2.96], "Si": [3.34, 3.61]}, "guest_Voronoi_volume_A3": 16.0, "largest_move_of_the_host_A": 0.09, "guest_Bader_charge_e": 0.19, "segregation_energy_eV": -1.61}}, {"form": "in place of Ru, 0.8 Å from the plane", "such_places_per_nm2": 1.21, "r²SCAN": {"site_without_the_guest": {"neighbours": "1 O at a mean 2.35 Å and 9 Ru at a mean 2.66 Å", "Voronoi_volume_A3": 14.6}, "guest_off_that_site_A": 0.43, "guest_to_neighbours_A": {"O": [2.58, 2.9, 3.0, 3.13, 3.2], "Ru": [2.76, 2.76, 2.77, 2.77, 2.77, 2.81, 2.85, 2.92, 2.96], "Si": [3.35, 3.52, 4.14]}, "guest_Voronoi_volume_A3": 16.1, "largest_move_of_the_host_A": 0.39, "guest_Bader_charge_e": 0.17, "segregation_energy_eV": -1.51}}, {"form": "in place of Ru, 0.7 Å from the plane", "such_places_per_nm2": 1.21, "r²SCAN": {"site_without_the_guest": {"neighbours": "2 O at a mean 2.22 Å and 9 Ru at a mean 2.73 Å", "Voronoi_volume_A3": 13.4}, "guest_to_neighbours_A": {"O": [2.34, 2.52], "Ru": [2.7, 2.77, 2.8, 2.84, 2.87, 2.88, 2.88, 2.9, 2.91]}, "guest_Voronoi_volume_A3": 16.0, "largest_move_of_the_host_A": 0.45, "guest_Bader_charge_e": 0.24, "segregation_energy_eV": -1.31}}, {"form": "interstitial, 1.5 Å from the plane, towards the SiO2", "such_places_per_nm2": 1.21, "r²SCAN": {"nearest_site_of_the_clean_cell_A": 1.15, "guest_to_neighbours_A": {"O": [2.27, 2.28, 2.49, 2.69], "Ru": [2.74, 2.75, 2.92], "Si": [2.94, 2.95, 3.09, 3.6]}, "guest_Voronoi_volume_A3": 15.9, "largest_move_of_the_host_A": 1.14, "guest_Bader_charge_e": 0.54, "segregation_energy_eV": -1.29}}, {"form": "in place of Ru, 0.8 Å from the plane", "such_places_per_nm2": 1.21, "r²SCAN": {"site_without_the_guest": {"neighbours": "1 O at a mean 2.13 Å and 9 Ru at a mean 2.66 Å", "Voronoi_volume_A3": 13.9}, "guest_off_that_site_A": 0.44, "guest_to_neighbours_A": {"O": [2.38, 2.73], "Ru": [2.73, 2.75, 2.79, 2.81, 2.84, 2.86, 2.87, 2.9, 2.97]}, "guest_Voronoi_volume_A3": 16.5, "largest_move_of_the_host_A": 0.52, "guest_Bader_charge_e": 0.23, "segregation_energy_eV": -1.1}}, {"form": "in place of Ru, 0.8 Å from the plane (the tightest site)", "such_places_per_nm2": 1.21, "r²SCAN": {"site_without_the_guest": {"neighbours": "1 O at a mean 1.97 Å and 9 Ru at a mean 2.64 Å", "Voronoi_volume_A3": 12.4}, "guest_to_neighbours_A": {"O": [2.11], "Ru": [2.69, 2.72, 2.73, 2.73, 2.78, 2.79, 2.79, 2.82, 2.84]}, "guest_Voronoi_volume_A3": 14.1, "largest_move_of_the_host_A": 0.45, "guest_Bader_charge_e": 0.21}}], "lowest_form": {"segregation_energy_eV": {"r²SCAN": -1.61, "PBEsol": -1.51, "RPBE": -1.49}, "agreement": "The methods agree on the sign. In r²SCAN, PBEsol and RPBE the interface binds the guest. They span 0.12 eV, or 7% of the largest."}, "cohesion": {"method": "The cell is parted between its two materials by 13 Å of vacuum, with a dipole correction, and relaxed. The change in the work of separation is the guest's energy on the faces less that in its lowest form at the interface (Rice and Wang's measure), so a positive one strengthens it and a negative one embrittles it. This is ideal brittle parting, with no plasticity, and it matters only as far as the guest gathers there. r²SCAN relaxed 3 of the potential's forms on the faces. The two materials stay joined at the cell's second interface.", "lab_check": "This sort missed its lab check, of the sign of a guest's effect on adhesion. With the guest in the lowest form that counted on either face, r²SCAN (in some cases r²SCAN+rVV10) had the right sign in 12 of 13 cases where it lowers a measured adhesion, and in 6 of 11 where it raises one (3 of 11 before we found values on oxides' faces unsound, and stopped counting them). With the guest kept on the wire's face those were 9 of 13 and 9 of 11. Most of the measurements are loose, and a bare face can be far more reactive than a real one.", "doubts": ["The bare oxygen-rich face is far more reactive than a real one, and the lowest way of pairing its oxygens wasn't searched for.", "Some of these results are doubtful; see the notes after them."], "with_the_guest_on_the_face_of_the_wire": {"form": "added, 2.2 Å beyond the outermost plane of the face of Ru", "r²SCAN": {"guest_to_neighbours_A": {"Ru": [2.73, 2.74, 2.74]}, "largest_move_of_the_host_A": 0.02, "guest_Bader_charge_e": 0.03, "change_in_work_function_eV": -0.54, "segregation_energy_eV": -1.87}, "change_in_work_of_separation_eV_per_guest": {"r²SCAN": -0.26, "PBEsol": -0.25, "RPBE": -0.57}, "at_this_coverage": {"r²SCAN": {"J_m2": -0.05, "percent_of_the_clean_work": -1.2}}, "agreement": "The methods agree on the sign. In r²SCAN, PBEsol and RPBE it lowers the work of this parting, which may not be the easiest. They span 0.32 eV, or 56% of the largest."}, "with_the_guest_on_the_face_of_the_other_material": "No value is given. That parting may be the easier one.", "notes_on_the_results": {"doubts": ["So its faces are metastable, and the value of a guest that disturbs them is unsure by up to about 3.3 eV."]}}, "structure": {"about": "The lowest form at the interface, relaxed in r²SCAN, in Å, from the guest outwards. The interface is normal to z.", "cell": [[9.465, 2.342, 0.0], [-6.761, 7.026, 0.0], [0.334, -0.033, 25.426]], "atoms": "Ag 0.00 0.00 0.00; O -0.21 2.27 1.28; Ru -2.71 0.10 -0.44; Ru -1.39 -2.32 -0.51; Ru 2.73 0.23 -0.37; Ru 1.35 -2.42 -0.25; O 2.16 1.03 1.47; Ru 1.30 2.47 -0.34; Ru -1.32 2.43 -0.49; Ru 0.06 -1.45 -2.46; Ru 1.36 0.89 -2.48; Ru -1.34 0.86 -2.50; O -0.53 -1.01 2.74; O -2.56 0.09 1.53; O 2.81 -1.34 1.06; Si -2.08 -1.24 2.30; Si 2.75 -0.20 2.33; O -2.33 -2.49 1.28; O 0.45 -3.59 1.39; Ru 2.70 -1.47 -2.40; Ru -2.69 -1.45 -2.49; Ru 0.03 3.21 -2.47; O 1.89 -0.76 3.56; Si -0.70 3.46 2.30; Si 0.36 -0.96 4.09; Ru 0.01 0.10 -4.59; O -1.74 2.82 3.34; Ru -4.05 2.35 -0.46; Ru 1.36 -3.79 -2.46; Ru 4.16 -2.31 -0.30; Ru -1.35 -3.83 -2.51; Ru 4.07 0.86 -2.44; Ru -4.06 0.87 -2.51; Ru 2.71 3.20 -2.45; Ru -2.71 3.25 -2.46; O -2.83 -1.65 3.68; O -0.06 0.25 5.07; O 4.21 0.21 2.84; O -4.78 1.34 1.24; O 0.52 4.10 3.13; Ru 1.37 -2.24 -4.59; Ru -1.33 -2.24 -4.61; Ru 2.71 0.10 -4.60; Ru -2.70 0.10 -4.61; Ru -5.35 0.14 -0.42; Ru 1.37 2.44 -4.59; Ru -1.35 2.44 -4.61; O 0.23 -2.33 4.91; O 1.52 2.27 4.75; Ru 5.51 0.13 -0.42; Si 1.71 3.75 4.15; Si -3.12 2.71 4.16; O -3.30 1.21 4.73; Si 0.63 1.48 5.85; Ru 5.39 -1.47 -2.47; O 5.47 -2.39 1.34; O -4.33 3.11 3.16; Si -5.47 2.36 2.30; Ru 4.05 -2.23 -4.59; Ru -4.04 2.45 -4.61; Si 5.16 0.28 4.15; Si -0.47 -3.23 6.06; Ru 0.01 -1.46 -6.73; Ru -1.34 0.88 -6.74; Ru 1.36 0.88 -6.74; O -0.50 2.42 6.53; Ru -5.41 0.09 -4.60; Ru 5.41 0.10 -4.60; Ru 6.73 -2.22 -0.47; O 5.10 -1.18 4.82; Si -3.98 0.31 5.90; O -4.76 -0.94 5.23; O -0.99 -4.59 5.38; Ru -6.79 2.47 -0.46; O 1.57 0.99 7.06; O 3.65 -3.30 5.41; O -6.37 1.50 3.32; O 3.09 -1.06 6.58; O -1.78 -2.55 6.71; Ru -2.69 -1.46 -6.73; Ru 2.71 -1.46 -6.72; Ru 0.01 3.22 -6.72; O -2.85 -0.17 6.95; Si 4.30 -1.95 5.99; Ru -1.35 -3.81 -6.73; Ru 1.36 -3.80 -6.74; Ru 4.06 0.88 -6.73; Ru -4.05 0.88 -6.75; Ru -2.70 3.23 -6.74; O 0.67 -3.51 7.19; Si 2.56 -0.07 7.74; Si -2.16 -1.39 7.76; Ru 6.76 -2.24 -4.60; O -5.10 1.17 6.67; Si -0.59 3.51 7.73; O -0.78 -0.93 8.43; Ru -6.75 2.43 -4.60; Ru 5.41 -1.46 -6.74; Ru 0.02 0.10 -8.86; O 1.80 -0.93 8.86; O 0.88 3.90 8.26; O 5.36 -2.24 7.17; O 3.78 0.73 8.40; Ru -1.34 -2.23 -8.88; Ru 1.36 -2.24 -8.88; Ru -2.70 0.10 -8.87; Ru 2.71 0.10 -8.88; Ru 1.36 2.44 -8.88; Ru -1.34 2.45 -8.89; Ru -6.75 0.89 -6.74; O -1.38 3.01 9.04; Si 0.35 -0.98 9.58; O -3.86 2.64 8.45; O -3.17 -1.89 8.93; Si -5.31 2.26 7.84; Ru 4.06 -2.24 -8.87; Ru -4.06 2.45 -8.89; Ru 5.42 0.11 -8.86; Ru -5.41 0.11 -8.88; Si 1.81 3.73 9.58; Si -2.83 2.77 9.68; O 0.07 0.31 10.52; O 1.71 2.33 10.37; Si 4.85 0.76 9.60; O 0.31 -2.28 10.58; O -6.16 1.67 9.06; Ru -1.34 0.87 -10.99; Ru 0.02 -1.47 -11.03; Ru 1.37 0.88 -11.01; O -2.55 1.55 10.75; Ru 6.77 -2.25 -8.88; O -4.66 -0.20 10.42; Ru -6.75 2.44 -8.89; Ru -2.69 -1.47 -11.01; Ru 2.72 -1.47 -11.03; Ru 0.01 3.21 -11.03; O 4.51 -0.41 10.72; O 3.35 -3.10 10.70; O -1.23 -4.47 10.68; Ru -1.36 -3.80 -11.00; Ru 4.06 0.90 -10.99; Ru 1.36 -3.79 -11.05; Ru -4.06 0.88 -11.01; Ru -2.71 3.24 -11.03; Ru 5.42 -1.47 -10.98; Ru 0.33 0.11 12.41; Ru 1.62 -2.27 12.28; Ru -0.96 -2.26 12.36; Ru -2.37 0.10 12.40; Ru -1.05 2.38 12.39; Ru 1.72 2.38 12.35; Ru 3.11 0.06 12.37; Ru -6.75 0.88 -11.03; Ru -3.69 2.38 12.37; Ru 4.42 -2.27 12.33; Ru -5.02 0.04 12.34; Ru 5.71 0.02 12.43; Ru -6.52 2.42 12.36; Ru 7.12 -2.28 12.37"}, "run_times": ["relaxations with the learned potential PET-MAD, which propose the guest's sites, 3 runs (96 to 159 atoms): 204 to 784 s each on 16 vCPUs (AMD EPYC, Intel Xeon).", "r²SCAN relaxation, 5 runs (96 to 159 atoms): 108 to 689 s each on 8 vCPUs (AMD EPYC, AMD EPYC 9755).", "r²SCAN single point, with a search for lower electronic states, in the DFT code, 8 runs (96 to 160 atoms): 397 to 2,452 s each on 16 vCPUs (AMD EPYC, Intel Xeon).", "PBEsol stresses of the perfect crystal, for its lattice, in the DFT code (2 atoms): 13 s on 16 vCPUs (AMD EPYC).", "PBEsol single point, with a search for lower electronic states, in the DFT code, 2 runs (96 atoms): 361 to 591 s each on 8 vCPUs (AMD EPYC, AMD EPYC 9755).", "RPBE stresses of the perfect crystal, for its lattice, in the DFT code (2 atoms): 13 s on 16 vCPUs (AMD EPYC).", "RPBE single point, with a search for lower electronic states, in the DFT code, 2 runs (96 atoms): 391 to 497 s each on 8 vCPUs (AMD EPYC).", "r²SCAN relaxation, 11 runs (159 to 160 atoms): 321 to 1,225 s each on 16 vCPUs (AMD EPYC, Intel Xeon, Intel Xeon 6975P-C).", "r²SCAN single point, with a search for lower electronic states, in the DFT code, 2 runs (159 atoms): 54 to 86 s each on one H200.", "PBEsol single point, with a search for lower electronic states, in the DFT code, 3 runs (159 to 160 atoms): 27 to 41 s each on one H100.", "PBEsol single point, with a search for lower electronic states, in the DFT code, 2 runs (159 atoms): 25 to 33 s each on one H200.", "RPBE single point, with a search for lower electronic states, in the DFT code, 4 runs (159 to 160 atoms): 30 to 53 s each on one H100.", "r²SCAN relaxation (159 atoms): 20 s on one H200.", "r²SCAN relaxation, 4 runs (159 to 160 atoms): 18 to 24 s each on one H100.", "r²SCAN single point, with a search for lower electronic states, in the DFT code, 3 runs (159 to 160 atoms): 79 to 101 s each on one H100.", "RPBE single point, with a search for lower electronic states, in the DFT code (159 atoms): 42 s on one H200."]}